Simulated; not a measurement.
{"formula": "La2Mo2O7", "space_group": "I4_1/a", "property": "effective masses", "method": {"name": "r²SCAN+U without spin–orbit coupling or phonons, as the bare bands' conductivity masses, averaged over each edge's carriers at 300 K", "program": "The DFT code and BoltzTraP2 26.3.1", "known_error": "We have no test on magnets, whose masses depend strongly on the functional and the U."}, "notes": ["A carrier's mass is the harmonic mean over directions.", "The distance to the next band is the least at one k-point, among the states within 0.1 eV of the edge.", "A density-of-states mass is that of one band with both spins which would hold as many carriers.", "The moments are held in their order, which a real crystal may have lost at 300 K. Another order, even of nearly the same energy, can halve or double a heavy mass.", "These masses can depend strongly on the U, and with the same U two codes differed by a quarter in one of our tests. Real carriers in such a crystal may hop as small polarons, which are left out.", "Coordinates of k are in the reciprocal axes of the conventional cell.", "The remaining notes are on the crystal's structure and ground state.", "The gap in r²SCAN+U may be too narrow, but a U on Mo or W can also open a gap in a crystal that is really a metal.", "r²SCAN+U can choose the wrong magnetic order, or give one to a crystal that really has none.", "With a U, an order of the d orbitals can distort a crystal far more than it really does."], "values": {"electron_mass_mₑ": 1.9, "electron_masses_by_direction_mₑ": {"in the ab plane": 1.6, "along c": 2.8}, "electron_density_of_states_mass_mₑ": 1.2, "effective_density_of_conduction_states_at_300_K_per_cm3": 3.2e+19, "conduction_bottom_at": "Γ", "distance_to_the_next_conduction_band_of_its_spin_eV": 0.46, "distance_to_the_conduction_bottom_of_the_other_spin_eV": 1.34, "hole_mass_mₑ": 1.9, "hole_masses_by_direction_mₑ": {"in the ab plane": 1.5, "along c": 3.9}, "hole_density_of_states_mass_mₑ": 3.9, "effective_density_of_valence_states_at_300_K_per_cm3": 2e+20, "valence_top_at": "near k = (0.64, 0.22, 0.05)", "distance_to_the_next_valence_band_of_its_spin_eV": 0.03, "distance_to_the_valence_top_of_the_other_spin_eV": 2.18}, "structure": {"origin_choice": 2, "cell": {"a": 7.515, "c": 10.624}, "sites": [["La", "8c", 0, 0, 0], ["Mo", "8d", 0, 0, 0.5], ["O", "4a", 0, 0.25, 0.125], ["O", "8e", 0, 0.25, 0.4219], ["O", "16f", 0.204, 0.0441, 0.6319]], "relaxed_in": "r²SCAN+U (U = 2.7 eV on Mo)", "starting_structure": "a calculated one from the Alexandria database"}, "ground_state": {"method": "r²SCAN+U", "program": "dft", "energy_above_hull_meV_per_atom": 0, "magnetic_order": "ferromagnetic"}, "notes_on_the_results": {"notes": ["The remaining notes are on the crystal's structure and ground state.", "The crystal's relaxation began in space group Fd-3m with 22 atoms in the primitive cell, and didn't keep that symmetry.", "The gap depends on the magnetic order: on the k-points of the final runs in r²SCAN+U, an order with opposed spins at +16.7 meV per Mo has a gap about 0.3 eV wider than the given order's."]}, "run_times": {"this_property": ["r²SCAN+U single point with band energies, 7 runs (22 atoms, 128 k-points, spin-polarised): from 12 s (bands at 1 k-point) to 68 s (bands at 320 k-points) on 16 vCPUs (AMD EPYC), summing to 4.7 min.", "BoltzTraP2, band interpolation and Boltzmann transport (22 atoms, 6 bands, 529 irreducible k-points): 19 s on 4 vCPUs (AMD EPYC).", "Together these used 77 vCPU-minutes."]}}